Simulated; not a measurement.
{"material": "amorphous SiO₂/largely crystalline HfO₂ with an oxide layer of 75% Ga and 25% Ti", "family": "dipole layers between amorphous silica and largely crystalline hafnia", "design": {"dopant": "Ga", "codopant": "Ti", "share": 25}, "added_cations_1e14_per_cm2": {"Ga": 5.44, "Ti": 1.81}, "method": "Learned potentials made this structure. NEP89 quenched the two films, and PET-MAD relaxed them, and then, with every mass set to 25 u, melted the middle of the stack at 5000 K, held it at 3200 K for 4.5 ps, cooled it to 1400 K in 9 ps and then to 100 K, and relaxed it. r²SCAN at 500 eV (PAW, Γ point, dipole correction) then relaxed it for up to 12 steps, towards 0.12 eV/Å. Atoms tagged 0 stayed where the potentials put them, and those tagged 2 moved as one body. The undoped stacks' and crystalline oxides' values were calculated beforehand in the DFT code, with the same PAW files. A threshold shift is the vacuum step of a blank, which is the same stack with a layer of HfO₂, less this stack's.", "check_against_measurements": "This method missed its check: for six elements, differences between mean shifts were 0.32 V off, where 0.25 was allowed and predicting no change gives 0.44. That supports a large change's direction, and not its size. The other quantities are unchecked. No measured shift was compared for Ga. Measured with Ti alone, in other stacks: about +0.25 V for 1 nm of its oxide (Maeng et al., Applied Physics Letters 96, 082905, 2010).", "limits": "There is no silicon channel, gate metal or fixed charge, and the layer was put at the interface by hand. The potentials have no explicit long-range electrostatics. PET-MAD's energies favour large dipoles more than r²SCAN's do, so it probably exaggerates differences between layers. The slab's free faces can set its gap. The melt's height is fixed by an assumed volume for each oxide, which the added thickness mostly repeats.", "note": "This is one small glass. Its step scatters from glass to glass by 0.6 to 1.2 V, depending on the layer, so only the mean of many is a prediction. A state's shares are as the DFT code divides it among the atoms, and another division would give other shares.", "zero_of_the_shifts": "The blank only adds HfO₂ to HfO₂, which should shift nothing, yet its vacuum step lies 0.26 ± 0.05 V from that of the stack with no layer, for an unknown cause. So the zero of these shifts is unsure by about that much, and those from the blank were mostly more negative than the measured ones.", "threshold_shift_of_all_cells_V": {"mean": 0.077, "standard_error": 0.066, "cells": 128, "mean_from_the_stack_with_no_layer": 0.342}, "r2SCAN": {"vacuum_step_hafnia_less_silica_eV": -2.772, "slab_gap_eV": 3.675, "highest_filled_state_shares": {"Si": 0.03, "O": 0.95, "Hf": 0.0, "Ga": 0.01, "Ti": 0.01}, "lowest_empty_state_shares": {"Si": 0.0, "O": 0.39, "Hf": 0.61, "Ga": 0.0, "Ti": 0.0}, "threshold_shift_V": 1.376, "largest_force_left_eV_per_angstrom": 0.055, "dopants": {"Ga": {"effective_coordination_number": 3.96, "oxygen_bond_angstrom": 1.858, "share_of_its_oxygens_on_Si": 0.47, "share_of_its_oxygens_on_Hf": 0.29}, "Ti": {"effective_coordination_number": 4.04, "oxygen_bond_angstrom": 1.835, "share_of_its_oxygens_on_Si": 0.38, "share_of_its_oxygens_on_Hf": 0.25}}, "Si_O_Si_bridges": 42, "oxygens_on_one_Si": 12, "O_O_bonds": 0}, "structure_from_the_learned_potentials": {"cell_angstrom": [10.5, 10.5, 29.0], "elements": "Si O O Si O O O O O O O O O O Si O O O O Si O Si O Si O O O Si O O Si O Si Si O O O O O Si O O Si Si Si Si Si O O O O O O Si Si O O O Si Si Si Si O O O O O O Si Si O O O O Hf O O Hf Hf O O Hf O O O O O Hf Hf O O Hf Hf O O Hf O O O O O Hf O O O Hf Hf Hf O O Hf O O O Hf O O O O O O O O Hf O Hf Hf Hf Hf O O O O O O O O Hf Hf Hf Hf O O O Ga O Ga O O O Ga Ga Ti O Ga O Ga O O O O O O Ti O", "tags": "100111110011010010000000101011011001100100010100000110010011110011111001221221222221111112221121211121212221121212221122112211212111221212221111111111111111111111111", "positions_angstrom": [[5.734, 4.346, 9.778], [6.033, 1.217, 6.508], [3.886, 8.082, 8.824], [5.718, 1.578, 12.855], [6.442, 7.919, 11.99], [0.726, 6.551, 12.047], [10.098, 10.018, 10.807], [8.478, 1.5, 10.952], [4.447, 2.524, 8.235], [1.002, 2.716, 5.471], [6.713, 2.807, 13.01], [8.842, 5.454, 12.335], [8.086, 0.843, 8.194], [1.58, 7.834, 9.998], [3.244, 1.565, 8.764], [6.092, 9.52, 8.04], [4.508, 1.938, 11.862], [9.304, 9.105, 8.243], [6.905, 5.936, 6.237], [1.547, 9.244, 6.075], [5.449, 5.414, 8.487], [9.769, 4.477, 8.704], [0.288, 3.91, 7.604], [2.596, 6.413, 6.198], [7.688, 8.75, 14.765], [10.462, 9.365, 5.796], [9.287, 7.484, 10.487], [6.982, 0.121, 7.21], [6.387, 0.136, 12.472], [4.241, 4.072, 10.406], [2.14, 1.703, 6.086], [6.596, 2.901, 9.52], [6.477, 9.416, 11.397], [4.805, 9.402, 9.011], [7.857, 9.764, 6.142], [9.094, 3.092, 9.093], [3.434, 6.774, 11.681], [8.753, 5.523, 8.014], [1.642, 5.239, 5.6], [3.431, 2.942, 11.214], [5.622, 3.816, 6.335], [9.032, 7.354, 6.179], [8.516, 5.862, 6.45], [1.21, 2.787, 13.241], [4.952, 2.414, 6.684], [9.614, 0.702, 11.862], [9.152, 8.893, 6.608], [4.192, 6.049, 6.178], [2.104, 0.169, 5.534], [2.278, 7.878, 5.493], [9.487, 4.816, 5.589], [2.309, 3.479, 12.233], [2.082, 8.841, 12.383], [5.515, 5.344, 6.851], [2.284, 7.912, 8.575], [5.106, 9.588, 10.564], [2.138, 6.531, 7.753], [2.01, 1.713, 7.722], [9.159, 8.988, 9.905], [1.963, 7.47, 11.54], [9.839, 6.143, 11.262], [7.996, 2.018, 9.448], [3.814, 0.082, 8.602], [1.738, 9.137, 7.678], [10.327, 5.144, 10.053], [2.069, 2.263, 14.518], [6.533, 5.132, 10.922], [9.033, 0.077, 13.289], [9.067, 9.562, 14.612], [0.465, 4.179, 6.014], [3.65, 2.209, 5.736], [6.461, 8.474, 17.768], [7.31, 10.096, 23.462], [2.063, 3.085, 23.48], [7.592, 8.524, 19.376], [2.063, 10.09, 23.468], [4.506, 6.582, 23.529], [2.416, 8.341, 19.379], [5.935, 3.085, 21.988], [9.75, 3.089, 23.526], [7.31, 3.092, 23.456], [0.69, 10.09, 21.996], [9.752, 6.592, 23.52], [0.629, 1.372, 17.962], [8.663, 10.353, 19.092], [9.208, 8.028, 18.35], [3.43, 2.96, 19.369], [4.9, 3.141, 17.928], [7.54, 4.664, 19.394], [2.062, 6.592, 23.478], [4.506, 3.08, 23.524], [0.692, 3.091, 22.005], [2.456, 4.889, 19.424], [1.058, 6.623, 19.76], [10.075, 4.84, 21.71], [4.889, 10.175, 17.915], [2.099, 8.338, 21.516], [0.93, 10.028, 19.832], [6.156, 10.061, 19.821], [2.493, 9.976, 15.044], [7.347, 8.339, 21.511], [0.042, 6.578, 17.77], [10.073, 8.341, 21.704], [3.613, 6.611, 19.77], [2.102, 4.842, 21.523], [8.605, 8.34, 23.093], [3.354, 1.332, 23.101], [7.357, 1.344, 19.437], [3.929, 8.28, 17.96], [7.348, 4.848, 21.507], [2.116, 1.366, 19.384], [4.506, 10.082, 23.526], [9.261, 5.236, 18.637], [9.752, 10.09, 23.519], [8.602, 1.34, 23.09], [7.346, 1.341, 21.504], [8.64, 2.849, 19.169], [6.542, 6.61, 19.723], [10.074, 1.343, 21.706], [4.819, 1.333, 21.705], [3.711, 1.467, 17.134], [3.878, 4.971, 17.923], [4.824, 4.836, 21.713], [3.354, 8.332, 23.102], [6.142, 3.094, 19.872], [5.049, 6.591, 18.186], [8.602, 4.84, 23.093], [10.274, 9.929, 17.876], [5.936, 10.086, 21.994], [0.95, 3.152, 19.898], [7.667, 4.713, 14.652], [1.204, 4.802, 17.826], [2.098, 1.345, 21.516], [4.822, 8.334, 21.711], [1.161, 8.388, 17.719], [7.312, 6.591, 23.472], [10.042, 6.099, 15.932], [0.693, 6.591, 22.001], [5.941, 6.586, 21.999], [3.358, 4.833, 23.106], [10.295, 3.322, 18.072], [5.219, 9.711, 16.002], [3.405, 10.301, 19.323], [4.861, 3.515, 15.836], [1.374, 9.151, 13.966], [5.638, 6.566, 16.141], [5.921, 4.943, 15.231], [9.473, 10.213, 16.087], [6.383, 4.675, 17.824], [9.564, 3.4, 16.278], [6.324, 8.241, 15.769], [3.654, 2.118, 15.333], [9.49, 4.644, 14.965], [5.556, 5.446, 13.45], [4.193, 9.822, 14.49], [7.668, 9.493, 10.327], [7.184, 4.597, 12.586], [4.669, 8.158, 13.921], [4.82, 1.109, 14.216], [10.274, 8.526, 14.302], [6.148, 1.385, 17.881], [0.375, 1.624, 12.384], [2.647, 1.99, 10.168], [5.004, 6.981, 12.6], [0.148, 3.878, 13.777]]}, "structure_after_r2SCAN": {"cell_angstrom": [10.5, 10.5, 29.0], "elements": "Si O O Si O O O O O O O O O O Si O O O O Si O Si O Si O O O Si O O Si O Si Si O O O O O Si O O Si Si Si Si Si O O O O O O Si Si O O O Si Si Si Si O O O O O O Si Si O O O O Hf O O Hf Hf O O Hf O O O O O Hf Hf O O Hf Hf O O Hf O O O O O Hf O O O Hf Hf Hf O O Hf O O O Hf O O O O O O O O Hf O Hf Hf Hf Hf O O O O O O O O Hf Hf Hf Hf O O O Ga O Ga O O O Ga Ga Ti O Ga O Ga O O O O O O Ti O", "tags": "100111110011010010000000101011011001100100010100000110010011110011111001221221222221111112221121211121212221121212221122112211212111221212221111111111111111111111111", "positions_angstrom": [[5.795, 4.348, 9.738], [6.033, 1.217, 6.508], [3.886, 8.082, 8.824], [5.784, 1.529, 12.693], [6.531, 7.82, 11.911], [0.79, 6.591, 12.045], [10.175, 10.036, 10.714], [8.499, 1.502, 10.9], [4.447, 2.524, 8.235], [1.002, 2.716, 5.471], [6.762, 2.758, 12.89], [8.923, 5.486, 12.366], [8.086, 0.843, 8.194], [1.569, 7.86, 9.99], [3.244, 1.565, 8.764], [6.092, 9.52, 8.04], [4.746, 1.786, 11.492], [9.304, 9.105, 8.243], [6.905, 5.936, 6.237], [1.547, 9.244, 6.075], [5.449, 5.414, 8.487], [9.769, 4.477, 8.704], [0.288, 3.91, 7.604], [2.596, 6.413, 6.198], [7.81, 8.631, 14.517], [10.462, 9.365, 5.796], [9.332, 7.495, 10.495], [6.982, 0.121, 7.21], [6.402, 0.014, 12.513], [4.334, 4.095, 10.443], [2.14, 1.703, 6.086], [6.624, 2.912, 9.451], [6.531, 9.341, 11.374], [4.805, 9.402, 9.011], [7.857, 9.764, 6.142], [9.118, 3.094, 9.101], [3.466, 6.746, 11.583], [8.753, 5.523, 8.014], [1.642, 5.239, 5.6], [3.59, 2.867, 11.159], [5.622, 3.816, 6.335], [9.032, 7.354, 6.179], [8.516, 5.862, 6.45], [1.285, 2.749, 13.163], [4.952, 2.414, 6.684], [9.676, 0.722, 11.744], [9.152, 8.893, 6.608], [4.192, 6.049, 6.178], [2.104, 0.169, 5.534], [2.278, 7.878, 5.493], [9.487, 4.816, 5.589], [2.628, 3.278, 12.377], [2.259, 8.865, 12.329], [5.515, 5.344, 6.851], [2.284, 7.912, 8.575], [5.15, 9.52, 10.564], [2.138, 6.531, 7.753], [2.01, 1.713, 7.722], [9.206, 8.986, 9.882], [2.023, 7.493, 11.502], [9.913, 6.167, 11.252], [8.01, 2.022, 9.404], [3.814, 0.082, 8.602], [1.738, 9.137, 7.678], [10.349, 5.146, 10.054], [1.881, 2.266, 14.6], [6.656, 5.136, 10.846], [9.046, 0.105, 13.129], [9.105, 9.558, 14.394], [0.465, 4.179, 6.014], [3.65, 2.209, 5.736], [6.527, 8.478, 17.418], [7.482, 10.135, 23.031], [2.234, 3.124, 23.048], [7.726, 8.542, 18.953], [2.234, 10.129, 23.036], [4.677, 6.621, 23.097], [2.528, 8.381, 18.957], [6.106, 3.124, 21.557], [9.921, 3.128, 23.094], [7.481, 3.132, 23.024], [0.861, 10.13, 21.564], [9.923, 6.632, 23.088], [0.766, 1.395, 17.54], [8.802, 10.362, 18.748], [9.336, 8.044, 17.952], [3.59, 3.023, 19.086], [5.027, 3.145, 17.633], [7.7, 4.69, 18.931], [2.234, 6.632, 23.047], [4.677, 3.119, 23.092], [0.863, 3.131, 21.573], [2.566, 4.921, 19.007], [1.174, 6.654, 19.346], [10.246, 4.879, 21.279], [5.039, 10.157, 17.597], [2.27, 8.377, 21.084], [1.077, 10.068, 19.408], [6.304, 10.1, 19.418], [2.606, 10.08, 14.888], [7.518, 8.379, 21.079], [0.169, 6.61, 17.332], [10.245, 8.38, 21.273], [3.723, 6.675, 19.384], [2.273, 4.882, 21.091], [8.776, 8.38, 22.661], [3.526, 1.372, 22.67], [7.518, 1.377, 19.002], [4.007, 8.31, 17.525], [7.52, 4.887, 21.075], [2.321, 1.407, 18.895], [4.677, 10.122, 23.095], [9.413, 5.26, 18.201], [9.923, 10.13, 23.087], [8.773, 1.379, 22.658], [7.517, 1.38, 21.073], [8.779, 2.867, 18.654], [6.685, 6.612, 19.315], [10.245, 1.383, 21.274], [4.99, 1.373, 21.273], [3.701, 1.472, 16.991], [4.043, 4.991, 17.599], [4.995, 4.876, 21.282], [3.526, 8.371, 22.67], [6.314, 3.13, 19.457], [5.152, 6.661, 17.833], [8.773, 4.879, 22.662], [10.404, 9.958, 17.537], [6.108, 10.125, 21.562], [1.102, 3.191, 19.446], [7.681, 4.716, 14.44], [1.354, 4.85, 17.374], [2.27, 1.384, 21.085], [4.994, 8.373, 21.279], [1.275, 8.42, 17.295], [7.483, 6.631, 23.041], [10.158, 6.182, 15.493], [0.864, 6.63, 21.57], [6.112, 6.626, 21.567], [3.529, 4.873, 22.675], [10.448, 3.342, 17.563], [5.379, 9.826, 15.656], [3.559, 10.277, 19.018], [4.854, 3.444, 15.578], [1.435, 9.304, 13.831], [5.677, 6.564, 15.837], [5.963, 4.874, 15.089], [9.477, 10.269, 15.831], [6.544, 4.642, 17.358], [9.675, 3.503, 15.817], [6.26, 8.226, 15.271], [3.568, 2.085, 15.158], [9.562, 4.784, 14.503], [5.516, 5.366, 13.3], [4.254, 9.857, 14.195], [7.726, 9.496, 10.334], [7.222, 4.566, 12.505], [4.796, 8.143, 13.798], [4.689, 1.188, 13.935], [10.373, 8.593, 14.09], [6.251, 1.398, 17.497], [0.471, 1.589, 12.295], [2.641, 2.042, 10.152], [5.057, 6.894, 12.446], [0.294, 3.978, 13.412]]}, "run_times": ["melt and quench of 2 cells with the learned potential PET-MAD, 64 runs (165 atoms): 2,139 to 5,651 s each on 4 vCPUs (AMD EPYC, Intel Xeon).", "r²SCAN relaxation, 128 runs (165 atoms): 107 to 778 s each on 16 vCPUs (AMD EPYC, Intel Xeon).", "HSE06 single point, 4 runs (165 atoms): 545 to 797 s each on 16 vCPUs (AMD EPYC)."]}